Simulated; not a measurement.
{"formula": "La6CoIrIn2", "space_group": "I4/mmm", "property": "electric field gradients and quadrupole couplings", "method": {"name": "r²SCAN", "program": "dft", "known_error": "These runs use's own PAW data, which differ from the ground state's."}, "notes": ["The gradients are for atoms at rest. Vzz is the tensor's principal value of largest size. A coupling is the size of eQVzz/h, for the isotope's tabulated quadrupole moment Q (Stone, IAEA, INDC(NDS)-0833, 2021). A site's number counts its element's sites in the structure's order.", "Spin–orbit coupling is left out, which can move the gradients at and beside Ir and In. In our tests it moved some heavy elements' by next to nothing, and Bi's in Bi₂Se₃ by over half.", "The remaining notes are on the crystal's structure and ground state.", "r²SCAN puts the magnetic metals Cr, Fe and Co too low in energy beside many of their compounds, so one that has been made can seem unstable, most of all where that element is among its competing phases."], "caution": "Some of these results are doubtful; see the notes after them.", "structure": {"cell": {"a": 7.552, "c": 11.318}, "sites": [["La", "4e", 0, 0, 0.2551], ["La", "8h", 0.2381, 0.2381, 0], ["Co", "2a", 0, 0, 0], ["Ir", "2b", 0, 0, 0.5], ["In", "4d", 0, 0.5, 0.25]], "relaxed_in": "r²SCAN", "starting_structure": "a calculated one from the Alexandria database"}, "values": {"sites": {"La1": {"Vzz_1e21_V_per_m2": -3.72, "asymmetry": 0.0, "isotope": "139La", "quadrupole_coupling_size_MHz": 18.5, "highest_NQR_line_MHz": 3.97}, "La2": {"Vzz_1e21_V_per_m2": 12.7, "asymmetry": 0.52, "isotope": "139La", "quadrupole_coupling_size_MHz": 63.0, "highest_NQR_line_MHz": 13.1}, "Co": {"Vzz_1e21_V_per_m2": -13.6, "asymmetry": 0.0, "isotope": "59Co", "quadrupole_coupling_size_MHz": 138, "highest_NQR_line_MHz": 29.6}, "Ir": {"Vzz_1e21_V_per_m2": 6.84, "asymmetry": 0.0, "Vzz_axis": "along c (towards a neighbouring La)", "isotope": "191Ir", "quadrupole_coupling_size_MHz": 135, "highest_NQR_line_MHz": 67.4}, "In": {"Vzz_1e21_V_per_m2": 0.98, "asymmetry": 0.0, "isotope": "115In", "quadrupole_coupling_size_MHz": 18.2, "highest_NQR_line_MHz": 3.04}}}, "ground_state": {"method": "r²SCAN", "program": "dft", "energy_above_hull_meV_per_atom": 106, "magnetic_order": "none"}, "notes_on_the_results": {"notes": ["By Löwdin's projections in the DFT code, Ir's d orbitals hold 8.05 electrons, and dxy + dx²−y² − (dxz + dyz)/2 − dz² is −0.02, with z along the axis of Vzz. These counts move charge from anions to cations, so they compare only between sites with like neighbours, and to about 0.03 electron. A positive imbalance makes Vzz more positive, but uneven p orbitals, which aren't counted, often outweigh it.", "The gradient at Ir is less sure than the known error says.", "At La1, La2, Co and In, a coarser mesh of k-points may change the gradient by up to a quarter, or by 0.04 × 10²¹ V/m² where it is small."]}, "run_times": {"this_property": ["r²SCAN single point with electric field gradients (10 atoms, 11×11×11 k-mesh): 2.6 min on 4 vCPUs (Intel Xeon).", "r²SCAN single point with electric field gradients on a coarser k-mesh as a check (10 atoms, 600 k-points): 80 s on 4 vCPUs (Intel Xeon).", "r²SCAN single point (10 atoms, 7×7×7 k-mesh): 1.9 min on 4 vCPUs (Intel Xeon).", "Together these used 23 vCPU-minutes."]}}